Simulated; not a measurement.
{"formula": "TaFe4Al", "space_group": "F-43m", "property": "band gap", "method": {"name": "HSE06, without phonons or spin–orbit coupling", "program": "dft", "known_error": "In our tests HSE06 closed several narrow gaps, of up to 0.3 eV, and an optical one of 0.75 eV. A zero can also be false where the real crystal has a lower symmetry."}, "notes": ["The remaining notes are on the crystal's structure and ground state.", "r²SCAN puts the magnetic metals Cr, Fe and Co too low in energy beside many of their compounds, so one that has been made can seem unstable, most of all where that element is among its competing phases.", "The magnetic orders were compared without spin–orbit coupling, which is strong on Ta, and can change which is lowest.", "r²SCAN can give a metal moments that are too large, or that the real one lacks, and can choose the wrong order."], "values": {"band_gap_eV": 0.0}, "structure": {"cell": {"a": 6.76}, "sites": [["Ta", "4a", 0, 0, 0], ["Fe", "16e", 0.6246, 0.6246, 0.6246], ["Al", "4c", 0.25, 0.25, 0.25]], "relaxed_in": "r²SCAN", "starting_structure": "a calculated one from the Alexandria database"}, "ground_state": {"method": "r²SCAN", "program": "dft", "energy_above_hull_meV_per_atom": 47, "band_gap_eV": 0.0, "band_gap_with_spin_orbit_eV": 0.0, "magnetic_order": "ferrimagnetic"}, "notes_on_the_results": {"notes": ["Neither spin has a gap at the Fermi level in HSE06."]}, "run_times": {"this_property": ["HSE06 single point with band energies (6 atoms, 6×6×6 k-mesh, bands at 8 k-points, spin-polarised): 28 s on 16 vCPUs (AMD EPYC).", "HSE06 single point (6 atoms, 6×6×6 k-mesh, spin-polarised): 20 s on 16 vCPUs (AMD EPYC).", "Together these used 13 vCPU-minutes."]}}